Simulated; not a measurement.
{"formula": "BaGd2S4", "space_group": "Pnma", "property": "relaxed structure and formation energy", "method": {"name": "r²SCAN+rVV10", "program": "dft", "known_error": "On compounds with a large volume per atom in our tests, it missed measured formation enthalpies by 0.06 eV per atom and volumes by 1.7% on average. Its competing phases and elements may have used one too. Put on one zero, their energies agreed within 0.13 meV per atom in nine of ten, but about one magnetic run in fifty ended in another state."}, "notes": ["A learned potential took the relaxation's first steps, and DFT finished it. No distortion of lower symmetry was looked for, except any that an order of spins or orbitals brings, so the crystal may be unstable against one.", "The hull is built from a list of measured and predicted phases of these elements, in the same method. Most of those were relaxed by a learned potential and then loosely by DFT, which in a few left the potential's cell as it was.", "A label such as Gd1 counts that element's sites, in the structure's order.", "The gap in r²SCAN+rVV10 is typically 20 to 30% too narrow, by our tests.", "r²SCAN+rVV10 can choose the wrong magnetic order, or give one to a crystal that really has none."], "caution": "Some of these results are doubtful; see the notes after them.", "structure": {"cell": {"a": 12.236, "b": 4.077, "c": 14.593}, "sites": [["Ba", "4c", 0.2442, 0.25, 0.1605], ["Gd", "4c", 0.0717, 0.25, 0.3919], ["Gd", "4c", 0.0777, 0.25, 0.8972], ["S", "4c", 0.0798, 0.25, 0.5786], ["S", "4c", 0.2908, 0.25, 0.8318], ["S", "4c", 0.3725, 0.25, 0.5224], ["S", "4c", 0.4804, 0.25, 0.2827]], "relaxed_in": "r²SCAN+rVV10", "before_relaxation": {"source": "a calculated one from the Materials Project", "space_group": "Pnma", "cell": {"a": 12.361, "b": 4.097, "c": 14.677}, "sites": [["Ba", "4c", 0.2424, 0.25, 0.1611], ["Gd", "4c", 0.068, 0.25, 0.3911], ["Gd", "4c", 0.0796, 0.25, 0.8978], ["S", "4c", 0.081, 0.25, 0.5772], ["S", "4c", 0.2929, 0.25, 0.8339], ["S", "4c", 0.3753, 0.25, 0.5234], ["S", "4c", 0.4772, 0.25, 0.283]]}}, "values": {"formation_energy_eV_per_atom": -2.462, "energy_above_hull_meV_per_atom": 0, "cohesive_energy_eV_per_atom": 5.76, "band_gap_eV": 2.07, "gap_is_direct": true, "least_direct_gap_eV": 2.07, "density_g_per_cm3": 5.29, "volume_Å3_per_atom": 26.0, "magnetic_order": "antiferromagnetic", "kind_of_order_is_decided_in_this_method": false, "net_moment_μB_per_formula_unit": 0.0, "dimensions_of_bonding": 3, "is_polar": false, "nearest_neighbours_Å": {"Gd–S": 2.73, "Ba–S": 3.2}, "neighbours": {"Ba": "8 S at 3.20 to 3.40 Å", "Gd1 and Gd2": "6 S at 2.73 to 2.80 Å [GdS₆ octahedron, angles 83 to 107°]", "S1 and S2": "3 Gd at 2.73 to 2.79 Å and 2 Ba at 3.20 to 3.25 Å", "S3": "3 Gd (1 at 2.77 and 2 at 2.80 Å) and 2 Ba at 3.20 Å", "S4": "3 Gd (2 at 2.73 and 1 at 2.78 Å) and 2 Ba at 3.33 and 3.40 Å"}, "shortest_distances_of_other_pairs_Å": {"Ba–Gd": 3.98}, "lowest_mixture_of_other_formulas": [{"formula": "Gd2S3", "space_group": "Pnma", "share_of_atoms": 0.714, "formation_energy_eV_per_atom": -2.392, "structure_is_from": "the Materials Project"}, {"formula": "BaS", "space_group": "Fm-3m", "share_of_atoms": 0.286, "formation_energy_eV_per_atom": -2.448, "structure_is_from": "the Materials Project"}], "energy_above_that_mixture_meV_per_atom": -54}, "measured": ["Measured: density 5.13 g/cm³ (CaFe2O4 type, pycnometry).", "Measured: density 5.19 g/cm³ (CaFe2O4 type, X-ray density)."], "notes_on_the_results": {"notes": ["Through its 8 S, Ba shares faces with 2 Ba and 2 Gd, edges with 5 Gd, and corners with 2 Ba and 8 Gd. Through its 6 S, Gd1 shares faces with 2 Ba, edges with 4 Gd, and corners with 6 Ba and 4 Gd (Gd–S–Gd 117 to 132°). Through its 6 S, Gd2 shares edges with 5 Ba and 4 Gd, and corners with 2 Ba and 4 Gd (Gd–S–Gd 117 to 132°).", "The formation energy is relative to bcc Ba, ferromagnetic hcp Gd and orthorhombic S₈.", "Learned potentials relaxed some other structures of this formula and put them higher, and DFT didn't calculate them. The nearest is in space group I4_1/amd, and is estimated to lie about 110 meV per atom higher.", "The relaxed crystal is itself among the listed phases, one from the Materials Project, and the Materials Project or the COD lists a sample in its space group.", "The magnetic order is undecided, since the lowest states are too close to rank with confidence.", "The gap depends on the order: in r²SCAN+rVV10 and on the same k-points, another state, with a net moment of 3.5 μB per formula unit, has a gap that is 0.06 eV narrower.", "The band gap is direct, at Γ."]}, "run_times": {"relaxation_and_ground_state": ["The learned potential PET-OMat, first guess at the structure, which DFT may not use (28 atoms): 7 s on 4 vCPUs (Intel Xeon).", "r²SCAN+rVV10 single point, 61 runs (spin-polarised): from 15 s (28 atoms, 12 k-points, light settings) to 91 s (28 atoms, 72 k-points) on 16 vCPUs, summing to 26 min.", "r²SCAN+rVV10 relaxation (28 atoms, 12 k-points, spin-polarised, 5 steps): 37 s on 16 vCPUs (AMD EPYC).", "r²SCAN+rVV10 single point with band energies, 2 runs (28 atoms, 72 k-points, spin-polarised): 59 s (bands at 4 k-points) and 2.8 min (bands at 45 k-points) on 16 vCPUs (AMD EPYC).", "Together these used 8.0 vCPU-hours."]}}